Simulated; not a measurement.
{"formula": "CaYIrGa", "space_group": "Amm2", "property": "electric field gradients and quadrupole couplings", "method": {"name": "r²SCAN", "program": "dft", "known_error": "These runs use's own PAW data, which differ from the ground state's."}, "notes": ["The gradients are for atoms at rest. Vzz is the tensor's principal value of largest size. A coupling is the size of eQVzz/h, for the isotope's tabulated quadrupole moment Q (Stone, IAEA, INDC(NDS)-0833, 2021).", "Spin–orbit coupling is left out, which can move the gradients at and beside Ir. In our tests it moved some heavy elements' by next to nothing, and Bi's in Bi₂Se₃ by over half."], "caution": "Some of these results are doubtful; see the notes after them.", "structure": {"cell": {"a": 4.034, "b": 4.105, "c": 11.208}, "sites": [["Ca", "2a", 0, 0, 0], ["Y", "2b", 0.5, 0, 0.2886], ["Ir", "2a", 0, 0, 0.7232], ["Ga", "2b", 0.5, 0, 0.5883]], "relaxed_in": "r²SCAN", "starting_structure": "a calculated one from the Alexandria database"}, "values": {"sites": {"Ca": {"Vzz_1e21_V_per_m2": -2.16, "asymmetry": 0.19, "isotope": "43Ca", "quadrupole_coupling_size_MHz": 2.13, "highest_NQR_line_MHz": 0.456}, "Y": {"Vzz_1e21_V_per_m2": -6.36, "asymmetry": 0.72}, "Ir": {"Vzz_1e21_V_per_m2": 21.6, "asymmetry": 0.3, "Vzz_axis": "along b", "isotope": "191Ir", "quadrupole_coupling_size_MHz": 427, "highest_NQR_line_MHz": 217}, "Ga": {"Vzz_1e21_V_per_m2": 8.34, "asymmetry": 0.13, "isotope": "69Ga", "quadrupole_coupling_size_MHz": 34.5, "highest_NQR_line_MHz": 17.3}}}, "ground_state": {"method": "r²SCAN", "program": "dft", "energy_above_hull_meV_per_atom": 70, "magnetic_order": "none"}, "notes_on_the_results": {"notes": ["By Löwdin's projections in the DFT code, Ir's d orbitals hold 8.20 electrons, and dxy + dx²−y² − (dxz + dyz)/2 − dz² is −0.09, with z along the axis of Vzz. These counts move charge from anions to cations, so they compare only between sites with like neighbours, and to about 0.03 electron. A positive imbalance makes Vzz more positive, but uneven p orbitals, which aren't counted, often outweigh it.", "The gradient at Ir is less sure than the known error says.", "At Ca, Y and Ga, a coarser mesh of k-points may change the gradient by up to a quarter, or by 0.04 × 10²¹ V/m² where it is small."]}, "run_times": {"this_property": ["r²SCAN single point with electric field gradients (4 atoms, 10,800 k-points): 5.5 min on 4 vCPUs (Intel Xeon).", "r²SCAN single point with electric field gradients on a coarser k-mesh as a check (4 atoms, 4,000 k-points): 2.3 min on 4 vCPUs (Intel Xeon).", "r²SCAN single point (4 atoms, 2,304 k-points): 75 s on 4 vCPUs (AMD EPYC).", "Together these used 36 vCPU-minutes."]}}